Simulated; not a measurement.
{"property": "hyperfine couplings of a paramagnetic defect, as ESR and ENDOR would see them", "host": "wurtzite GaN", "formula": "GaN", "defect": "K on a site of Ga", "symbol": "K_Ga", "charge": 0, "spin_S": "1", "method": "Every coupling is calculated by DFT, and not measured, in the plane-wave PAW program VASP 6.6.1 (a patched build), with the tensors as in Szász, Hornos, Marsman and Gali (Phys. Rev. B 88, 075202). Each is under its method's name: the screened hybrid HSE06; DD-PBE0, an unscreened hybrid with a share of 1/ε∞ = 0.184 of exact exchange (with ε∞ from r²SCAN in our DFT code); the meta-GGA r²SCAN; or the GGA PBEsol. With less exact exchange a trapped carrier tends to spread further. The cell has 156 sites, on r²SCAN's lattice from our DFT code, with the Γ point alone, a cutoff of 405 eV and the PAW files Ga_d_GW, K_sv and N. The starting structure and the spin came from an earlier search over sites, shapes and spins, in r²SCAN and HSE06 in our DFT code. HSE06 relaxed it at that spin, aiming at forces under 0.05 eV/Å. Each method was then made self-consistent at that one structure and spin, from HSE06's orbitals. To show the one k-point's error, which is probably smaller in the hybrids, PBEsol was also run on a 2×2×2 Monkhorst–Pack mesh. The contact term includes VASP's perturbative term for the core's polarisation at N, which VASP finds with a GGA's potential in every method. It leaves out the frozen core's polarisation at Ga and K. No zero-field splitting is given, since this method can't give one for spins on heavier atoms or on separate anions. The calculation is scalar-relativistic, with no spin–orbit coupling, and so has no g shift and no orbital term. It has no vibrations either. Nuclear spins, moments and abundances are from EasySpin's table, after Stone (IAEA INDC(NDS)-0658 and 0650).", "lab_check": "For nuclei other than transition-metal guests' own, the method passed its check against 73 measured couplings of 45 centres: HSE06's median error in a coupling's size was 7%, with 65 within 30%. DD-PBE0's was 7%, r²SCAN's 10% and PBEsol's 19%. HSE06's median error in 16 measured quadrupole couplings' sizes was 8%, and 58 of 71 centres had the point group of their source's model. Signs weren't checked, and many of the measured values were read from abstracts or from others' tables. Another 8 measured centres have no finished calculation.", "known_error": "In tests in HSE06 on a few centres, the largest coupling of the atom with the most spin changed by up to 7% in a cell twice as large (5 centres, in SiC, AlN, Si₃N₄ and HfO₂), by up to 3% with a higher cutoff and finer grids (9 centres), and by under 1% when relaxed further (10). In the first two of those tests, weaker couplings changed by up to 11% and 6%. All of those were at the Γ point. For five more centres in smaller cells of InGaZnO₄, In₂O₃ and ZnO, three of them at a mean-value point, the higher cutoff and finer grids changed none by over 4%. In narrower gaps the spin reaches further, and the errors are larger: for Se⁺ in Si, in PBEsol, 512 sites on a mesh changed the nearest Si's coupling by about 20%, and a weaker one by over a factor of two. Each PAW file was tested on a few small radicals or free ions, against all-electron X2C in PySCF in the same functional, with the coupling's operator by our own code. Each isotope below has VASP's error in a for the worst test with s-like spin, and for the worst with pure p or d spin, whose a comes from polarisation alone, where there was such a test. Those errors are percentages of the all-electron HSE06 value, and a positive one lies on the side away from zero. With p or d spin, much of r²SCAN's and PBEsol's difference from HSE06 in a is this error in the core's treatment, so b and the atoms' spins compare the functionals more fairly. The field gradients weren't tested in that way. Quadrupole couplings of B, Zn, Ga, Ge and In may be somewhat off. Searching 47 defects again, with three times the random moves, found a state that was over 0.1 eV lower at 5 of their 154 stable charges (3%), all in oxides.", "definitions": "Couplings are for H = S·A·I, with the state's whole spin S, and include the sign of the isotope's magnetic moment. The isotropic part a is the contact term. The axial part b is half of the dipolar principal value of largest size, so an axial tensor has a + 2b along its axis and a − b across it. At g = 2, 28.0 MHz splits a line by 1 mT. Vzz is the electric field gradient's principal value of largest size, and η is |Vxx − Vyy|/|Vzz|. In the methods other than HSE06, b and Vzz are from the principal values whose axes lie nearest to HSE06's. An atom's spin is the net spin, in electrons, of all the space that is nearer to it than to any other atom, so a vacancy's is shared among its neighbours. The parts by angular momentum are those within its PAW sphere, which misses much of a diffuse orbital and can take in some of a neighbour's. Places are in Å from the defect's middle. They and the axes are in the Cartesian frame of the primitive cell below. A small v is a vacancy.", "notes": ["Another state, with Sz = 0, was relaxed too, and in HSE06 lies 0.03 eV above this one. That one has opposed spins, and so is a mixture of spin states, whose own energies usually lie further apart."], "structure_in_HSE06": {"in_words": "One K lies on a 4-fold site of Ga, with 5 N at 2.35 to 3.05 Å.", "atoms_as_element_x_y_z_spin": ["K 0.00 0.00 0.00 0.08", "N 2.02 0.99 -0.68 0.83", "N -2.02 0.99 -0.68 0.83", "N 0.00 -2.32 -0.62 0.02", "N 0.00 -0.17 2.41 0.01"]}, "spin_on_all_atoms_by_element": {"HSE06": {"Ga": -0.04, "K": 0.08, "N": 1.95}, "DD-PBE0": {"Ga": -0.03, "K": 0.08, "N": 1.95}, "r²SCAN": {"Ga": -0.04, "K": 0.08, "N": 1.97}, "PBEsol": {"Ga": 0.0, "K": 0.08, "N": 1.92}, "PBEsol on the mesh": {"Ga": 0.0, "K": 0.08, "N": 1.92}}, "isotopes": {"³⁹K": {"I": "3/2", "γ/2π_MHz/T": 1.989, "Q_barn": 0.0585, "natural_abundance_percent": 93.2581, "tests_on_radicals": {"with s-like spin": {"all_electron_a_in_HSE06_MHz": 217, "VASP's_error_percent": {"HSE06": -9, "r²SCAN": -9, "PBEsol": -7}}}}, "¹⁴N": {"I": "1", "γ/2π_MHz/T": 3.078, "Q_barn": 0.02044, "natural_abundance_percent": 99.632, "tests_on_radicals": {"with s-like spin": {"all_electron_a_in_HSE06_MHz": 127, "VASP's_error_percent": {"HSE06": 2, "r²SCAN": 13, "PBEsol": 5}}, "with pure p spin": {"all_electron_a_in_HSE06_MHz": 26.2, "VASP's_error_percent": {"HSE06": 6, "r²SCAN": 67, "PBEsol": 22}}, "VASP's_error_in_b_in_HSE06_percent": 3}}, "⁶⁹Ga": {"I": "3/2", "γ/2π_MHz/T": 10.248, "Q_barn": 0.171, "natural_abundance_percent": 60.108, "tests_on_radicals": {"with s-like spin": {"all_electron_a_in_HSE06_MHz": 1783, "VASP's_error_percent": {"HSE06": -1, "r²SCAN": -3, "PBEsol": 0}}, "with pure p spin": {"all_electron_a_in_HSE06_MHz": -310, "VASP's_error_percent": {"HSE06": 22, "r²SCAN": 31, "PBEsol": 5}}, "VASP's_error_in_b_in_HSE06_percent": -2}}}, "about_the_shells": "No symmetry was imposed on the runs. The approximate point group has those of the crystal's operations that keep the nearby atoms within 0.07 Å (0.2 Å in a flexible network, if its bonds match), and the main spins and their couplings within 15%, in HSE06 or on a mesh if one was run. Spins and tensors are averaged over it, since the supercell and its k-point often have less symmetry than the defect. Where they split like nuclei by more than that, the group found is too low. A shell is the nuclei of one element that lie about as far from the defect's middle and whose principal values match within about 5% of the largest, by symmetry or by chance. Its values are their mean, and its place, neighbours and axis are those of one of them. Only the defect's own atoms, those with the most spin and the most strongly coupled are given, and none that lies nearly as close to the defect's image in the next cell. The values are for one frozen structure, whose spin can be gathered on fewer atoms than ESR finds. A real centre that hops or tunnels between like distortions shows their average, and one on another of the host's sites may differ.", "approximate_point_group": "Cs", "shells": [{"nucleus": "³⁹K", "count": 1, "role": "the defect's own", "place_Å": "0.00 0.00 0.00", "from_the_nearest_atom_with_the_most_spin_Å": 2.35, "neighbours": "5 N at 2.35 to 3.05 Å", "spin_on_each_atom": {"HSE06": 0.08, "DD-PBE0": 0.08, "r²SCAN": 0.078, "PBEsol": 0.08, "PBEsol on the mesh": 0.081}, "spin_in_its_sphere_in_HSE06": {"s": 0.004, "p": 0.036, "d": 0.019}, "isotropic_a_MHz": {"HSE06": 15.3, "DD-PBE0": 11.3, "r²SCAN": 8.85, "PBEsol": -3.74, "PBEsol on the mesh": -3.9}, "axial_b_MHz": {"HSE06": 2.81, "DD-PBE0": 2.73, "r²SCAN": 2.56, "PBEsol": 2.29, "PBEsol on the mesh": 2.28}, "principal_values_in_HSE06_MHz": [20.9, 15.1, 9.85], "quadrupole_coupling_eQVzz/h_MHz": {"HSE06": 4.8, "DD-PBE0": 4.48, "r²SCAN": 3.73, "PBEsol": 2.54, "PBEsol on the mesh": 2.53}, "η_in_HSE06": 0.98}, {"nucleus": "¹⁴N", "count": 2, "role": "the one with the most spin in HSE06", "place_Å": "-2.02 0.99 -0.68", "neighbours": "3 Ga at 1.94 to 1.96 Å and 1 K at 2.35 Å", "spin_on_each_atom": {"HSE06": 0.834, "DD-PBE0": 0.805, "r²SCAN": 0.777, "PBEsol": 0.6, "PBEsol on the mesh": 0.606}, "spin_in_its_sphere_in_HSE06": {"s": 0.022, "p": 0.549}, "isotropic_a_MHz": {"HSE06": 15.6, "DD-PBE0": 14.1, "r²SCAN": 27.1, "PBEsol": 9.22, "PBEsol on the mesh": 9.19}, "core's_part_of_a_in_HSE06_MHz": -20.1, "axial_b_MHz": {"HSE06": 19.7, "DD-PBE0": 19.2, "r²SCAN": 18.7, "PBEsol": 14.1, "PBEsol on the mesh": 14.2}, "principal_values_in_HSE06_MHz": [54.9, -4.15, -4.1], "axis_of_b_in_HSE06": "0.83 -0.47 0.30", "quadrupole_coupling_eQVzz/h_MHz": {"HSE06": 4.06, "DD-PBE0": 3.83, "r²SCAN": 3.47, "PBEsol": 1.89, "PBEsol on the mesh": 1.92}, "η_in_HSE06": 0.04}, {"nucleus": "⁶⁹Ga", "count": 2, "place_Å": "-3.30 -0.20 0.15", "from_the_nearest_atom_with_the_most_spin_Å": 1.94, "neighbours": "4 N at 1.93 to 1.94 Å", "spin_on_each_atom": {"HSE06": -0.007, "DD-PBE0": -0.007, "r²SCAN": -0.008, "PBEsol": -0.004, "PBEsol on the mesh": -0.004}, "spin_in_its_sphere_in_HSE06": {"s": -0.005, "p": -0.013, "d": 0.008}, "isotropic_a_MHz": {"HSE06": -46.7, "DD-PBE0": -44.4, "r²SCAN": -45.7, "PBEsol": -34.4, "PBEsol on the mesh": -34.1}, "axial_b_MHz": {"HSE06": -0.53, "DD-PBE0": -0.48, "r²SCAN": -0.82, "PBEsol": -0.57, "PBEsol on the mesh": -0.49}, "principal_values_in_HSE06_MHz": [-47.7, -46.5, -45.8], "axis_of_b_in_HSE06": "0.61 0.58 -0.54", "quadrupole_coupling_eQVzz/h_MHz": {"HSE06": 18.0, "DD-PBE0": 17.5, "r²SCAN": 16.2, "PBEsol": 13.5, "PBEsol on the mesh": 13.6}, "η_in_HSE06": 0.36}, {"nucleus": "⁶⁹Ga", "count": 2, "place_Å": "1.65 2.70 0.16", "from_the_nearest_atom_with_the_most_spin_Å": 1.94, "neighbours": "4 N at 1.92 to 1.94 Å", "spin_on_each_atom": {"HSE06": -0.007, "DD-PBE0": -0.007, "r²SCAN": -0.008, "PBEsol": -0.003, "PBEsol on the mesh": -0.003}, "spin_in_its_sphere_in_HSE06": {"s": -0.005, "p": -0.013, "d": 0.007}, "isotropic_a_MHz": {"HSE06": -45.9, "DD-PBE0": -43.4, "r²SCAN": -44.3, "PBEsol": -33.3, "PBEsol on the mesh": -33.4}, "axial_b_MHz": {"HSE06": -0.69, "DD-PBE0": -0.62, "r²SCAN": -0.94, "PBEsol": -0.57, "PBEsol on the mesh": -0.56}, "principal_values_in_HSE06_MHz": [-47.3, -45.7, -44.7], "axis_of_b_in_HSE06": "-0.14 0.84 0.52", "quadrupole_coupling_eQVzz/h_MHz": {"HSE06": 16.0, "DD-PBE0": 15.5, "r²SCAN": 14.3, "PBEsol": 11.5, "PBEsol on the mesh": 11.5}, "η_in_HSE06": 0.75}, {"nucleus": "⁶⁹Ga", "count": 2, "place_Å": "-1.65 0.78 -2.59", "from_the_nearest_atom_with_the_most_spin_Å": 1.96, "neighbours": "4 N at 1.92 to 1.96 Å", "spin_on_each_atom": {"HSE06": -0.004, "DD-PBE0": -0.003, "r²SCAN": -0.005, "PBEsol": -0.001, "PBEsol on the mesh": -0.001}, "spin_in_its_sphere_in_HSE06": {"s": -0.005, "p": -0.012, "d": 0.009}, "isotropic_a_MHz": {"HSE06": -39.5, "DD-PBE0": -37.7, "r²SCAN": -40.2, "PBEsol": -31.2, "PBEsol on the mesh": -31.2}, "axial_b_MHz": {"HSE06": -1.32, "DD-PBE0": -1.25, "r²SCAN": -1.44, "PBEsol": -1.11, "PBEsol on the mesh": -1.11}, "principal_values_in_HSE06_MHz": [-42.1, -39.5, -36.9], "quadrupole_coupling_eQVzz/h_MHz": {"HSE06": 19.4, "DD-PBE0": 18.8, "r²SCAN": 17.5, "PBEsol": 14.4, "PBEsol on the mesh": 14.6}, "η_in_HSE06": 0.49}, {"nucleus": "¹⁴N", "count": 2, "place_Å": "-4.84 0.76 -0.52", "from_the_nearest_atom_with_the_most_spin_Å": 2.83, "neighbours": "4 Ga at 1.93 to 1.96 Å", "spin_on_each_atom": {"HSE06": 0.046, "DD-PBE0": 0.049, "r²SCAN": 0.051, "PBEsol": 0.052, "PBEsol on the mesh": 0.053}, "spin_in_its_sphere_in_HSE06": {"s": 0.003, "p": 0.034}, "isotropic_a_MHz": {"HSE06": 2.8, "DD-PBE0": 2.59, "r²SCAN": 3.08, "PBEsol": 1.76, "PBEsol on the mesh": 1.98}, "core's_part_of_a_in_HSE06_MHz": -1.25, "axial_b_MHz": {"HSE06": 1.32, "DD-PBE0": 1.4, "r²SCAN": 1.45, "PBEsol": 1.4, "PBEsol on the mesh": 1.41}, "principal_values_in_HSE06_MHz": [5.44, 1.49, 1.47], "axis_of_b_in_HSE06": "1.00 -0.04 -0.01", "quadrupole_coupling_eQVzz/h_MHz": {"HSE06": -0.17, "DD-PBE0": -0.16, "r²SCAN": -0.17, "PBEsol": -0.21, "PBEsol on the mesh": -0.19}, "η_in_HSE06": 0.74}, {"nucleus": "¹⁴N", "count": 2, "place_Å": "3.23 3.56 -0.52", "from_the_nearest_atom_with_the_most_spin_Å": 2.84, "neighbours": "4 Ga at 1.92 to 1.96 Å", "spin_on_each_atom": {"HSE06": 0.041, "DD-PBE0": 0.044, "r²SCAN": 0.046, "PBEsol": 0.051, "PBEsol on the mesh": 0.047}, "spin_in_its_sphere_in_HSE06": {"s": 0.002, "p": 0.031}, "isotropic_a_MHz": {"HSE06": 2.18, "DD-PBE0": 1.96, "r²SCAN": 2.41, "PBEsol": 1.37, "PBEsol on the mesh": 1.58}, "core's_part_of_a_in_HSE06_MHz": -1.14, "axial_b_MHz": {"HSE06": 1.22, "DD-PBE0": 1.29, "r²SCAN": 1.35, "PBEsol": 1.39, "PBEsol on the mesh": 1.27}, "principal_values_in_HSE06_MHz": [4.61, 0.96, 0.96], "axis_of_b_in_HSE06": "0.52 0.85 0.02", "quadrupole_coupling_eQVzz/h_MHz": {"HSE06": -0.2, "DD-PBE0": -0.18, "r²SCAN": -0.19, "PBEsol": -0.17, "PBEsol on the mesh": -0.2}, "η_in_HSE06": 0.81}, {"nucleus": "⁶⁹Ga", "count": 1, "place_Å": "0.00 -0.17 -5.05", "from_the_nearest_atom_with_the_most_spin_Å": 4.95, "neighbours": "4 N at 1.94 to 2.00 Å", "spin_on_each_atom": {"HSE06": 0.0, "DD-PBE0": 0.0, "r²SCAN": -0.001, "PBEsol": -0.001, "PBEsol on the mesh": -0.001}, "isotropic_a_MHz": {"HSE06": -3.58, "DD-PBE0": -3.83, "r²SCAN": -4.7, "PBEsol": -4.65, "PBEsol on the mesh": -4.5}, "axial_b_MHz": {"HSE06": 0.16, "DD-PBE0": 0.15, "r²SCAN": 0.09, "PBEsol": -0.09, "PBEsol on the mesh": -0.11}, "principal_values_in_HSE06_MHz": [-3.77, -3.72, -3.27], "axis_of_b_in_HSE06": "0.00 0.24 0.97", "quadrupole_coupling_eQVzz/h_MHz": {"HSE06": 11.1, "DD-PBE0": 10.9, "r²SCAN": 10.6, "PBEsol": 9.58, "PBEsol on the mesh": 9.64}, "η_in_HSE06": 0.2}], "agreement_between_methods": {"about": "Each is against HSE06. The overlap is 1 − Σ|s − s′|/Σ(|s| + |s′|) over all atoms, and is 1 where their spins are the same. The counts and the mean are over the shells above that have a principal value of 5 MHz or more in HSE06, and the mean is of the changes' sizes, in the principal value whose axis lies nearest to that of HSE06's largest.", "DD-PBE0": {"overlap_of_the_atoms'_spins": 0.97, "shells_with_the_same_sign_of_a": "6 of 6", "same_strongest_shell": true, "mean_change_in_the_largest_principal_value_percent": 7}, "r²SCAN": {"overlap_of_the_atoms'_spins": 0.94, "shells_with_the_same_sign_of_a": "6 of 6", "same_strongest_shell": true, "mean_change_in_the_largest_principal_value_percent": 11}, "PBEsol": {"overlap_of_the_atoms'_spins": 0.77, "shells_with_the_same_sign_of_a": "5 of 6", "same_strongest_shell": true, "mean_change_in_the_largest_principal_value_percent": 36}}, "host_crystal": {"space_group": "P6_3mc", "primitive_cell_Å": ["3.1839 0.0000 0.0000", "-1.5920 2.7574 0.0000", "0.0000 0.0000 5.1846"], "supercell_matrix": [[3, -1, 1], [-2, -3, 2], [1, -2, -2]], "nearest_image_Å": 12.6}, "run_times": ["a rough start in PBEsol or PBEsol+U, an HSE06 relaxation, and the couplings in HSE06 and then in the three other methods, and in PBEsol on a mesh, in VASP (156 atoms): 6,731 s on 32 vCPUs (Intel Xeon).", "a rough start in PBEsol or PBEsol+U and an HSE06 relaxation of the other state, in VASP (156 atoms): 3,363 s on 32 vCPUs (AMD EPYC)."]}